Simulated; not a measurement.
{"series": "Guests making the same hops into vacancies of amorphous Ta₅₀Si₂₀N₃₀, in which only the guest changes", "guest": "Bi", "host": "amorphous Ta₅₀Si₂₀N₃₀", "what": "One Bi atom on a site of Ta, hopping into a vacancy of that site's element beside it. A real glass needn't diffuse by vacancies, which can close up, above all when it's warm.", "method": "Plane-wave PAW DFT in our DFT code, in neutral cells at the host's own lattice, with a Gaussian smearing of 0.1 eV and no vibrational terms. r²SCAN relaxed the atoms to about 0.025 eV/Å, and ran climbing-image elastic bands to 0.06, at the one k-point (¼, ¼, ¼) and without the program's default test that a top has only one unstable direction. Its energies are single points with a search for lower electronic states, on a shifted 2×2×2 mesh, with a smooth cutoff centred on 510 eV, and are extrapolated to no smearing. PBEsol and RPBE have the same structures, scaled to the host's volume in that functional, with no relaxation or search of their own, so a very low barrier can come out negative. They start from r²SCAN's state, or for a foreign guest from V to Ni afresh, with a moment on it.", "search": "The learned potential PET-MAD-S 1.6 tried 24 random vacancies, each with up to three of its nearest like atoms. 23 stayed open at both ends of a hop with a barrier, and each took its easiest such hop. r²SCAN ran 12 of them for the host's own atom, and these are among those that it confirmed. So they aren't a fair sample of all its sites, and probably favour that atom over a guest. A guest starts from that atom's band. The potential also relaxed three bowed paths for it, and r²SCAN ran the lowest that went another way, if that was about as low. Other neighbours' hops, and the vacancy's way back round the guest, weren't tried.", "definitions": "The substitution energy is that of exchanging a host atom for the guest, with both elements as reservoirs. It and the binding count from any lower state to which the host relaxed once its atom was put back (host_settled_by_eV). A vacancy's formation energy is against its own element too. The binding is positive where the guest makes the vacancy cheaper to form. The barrier is the path's top over its start. The activation over the host's own atom is the guest's barrier, less that atom's on the same hop and less the binding. An element's reference is its crystal, relaxed in each functional: rhombohedral Bi; body-centred cubic Ta. A rate is (kT/h) exp(−barrier/kT), with that prefactor assumed, for a guest that is already at the start. It ignores the hop back, and so is no rate of diffusion. Neighbours lie within 0.45 Å of the sum of the two covalent radii. Charges and volumes are Bader's, and are null where the program warned of unstable basins at or beside the guest, and for Be, whose charges proved erratic. Moments are Hirshfeld's, and in a host that is otherwise no magnet a small one on the cell alone may be an artefact. atoms_near lists those within 3.6 Å of the guest, by their x, y and z from it in Å. band is at the one k-point, and gives each image's distance of the guest from its start in Å, and its energy in eV. Of the other bands, an unfinished one was usually stopped as too high, so its top is no saddle, and one to no well ends under 0.05 eV below its top. band's_warnings are the program's own codes. estimated_change_at_a_relaxed_volume_eV comes from the pressures and the bulk modulus, and isn't included in any value.", "lab_check": "This sort of host hasn't been checked. In metallic glasses, changes between guests in the main method's mean activation over the host's own atom missed those in measured activation energies of diffusion by 105% of their size.", "known_errors": "Sites differ, and one guest's barriers in one host scatter by a median 60% of their mean. A missed path leaves a barrier too high. Twice as many bowed paths from another seed moved 48 barriers by a mean of 0.000 eV (0.0% of their mean size). Going from the one k-point to the mesh moved 1309 barriers of voids and vacancies by a mean of 0.05 eV (5% of their mean size), and a 3×3×3 mesh then moved 16 voids' barriers by a mean of 0.02 eV (1% of their mean size). VASP's r²SCAN, on the same structures, differed from 23 barriers by a mean of 0.005 eV (0.5% of their mean size). The test of a top's order left 13 voids' barriers unchanged, 12 of them in metallic glasses. Three more, in trial cells of nitrides, gave no comparison, as the repeat found a lower start. No larger cell was tried.", "the_host": {"cells": "3 periodic cells with no surface, chosen from four or five for a low energy and no strong Bragg peak, though so small a cell can be partly ordered or demixed. Learned potentials quenched them from the melt (NEP89, under 1 GPa, at about 9, 30 and 100 K/ps), with springs to keep hot anions from pairing. The learned PET-MAD-S 1.6 annealed each briefly and kept whichever of 750 or more local disturbances, swaps of unlike atoms among them, lowered it, and r²SCAN relaxed it to about zero stress. Such a glass can still settle further, and a deposited film can be more porous, less pure or crystalline.", "atoms_in_a_cell": {"N": 33, "Si": 22, "Ta": 55}, "in_r²SCAN_without_spin": {"density_g_cm3": 12.28, "one_cell's_rough_bulk_modulus_GPa": 220, "states_at_the_Fermi_level_per_eV_and_atom": 0.37, "mean_Bader_charges_e": {"N": -1.72, "Si": -0.85, "Ta": 1.37}}}, "over_the_hops": {"on_Ta_sites": {"substitution_energy_eV": {"count": 4, "mean": {"r²SCAN": 3.86, "PBEsol": 3.53, "RPBE": 3.52}, "r²SCAN's_range": [3.24, 4.54], "r²SCAN's_standard_error": 0.3, "methods'_agreement_beyond_0.05_eV": {"on_each_member's_sign": {"agree": 4, "disagree": 0}, "on_each_pair's_order": {"agree": 6, "disagree": 0}}}, "binding_to_the_vacancy_eV": {"count": 3, "mean": {"r²SCAN": 1.13, "PBEsol": 1.07, "RPBE": 1.05}, "r²SCAN's_range": [0.72, 1.45], "r²SCAN's_standard_error": 0.22, "methods'_agreement_beyond_0.05_eV": {"on_each_member's_sign": {"agree": 3, "disagree": 0}, "on_each_pair's_order": {"agree": 3, "disagree": 0}}}, "barrier_eV": {"count": 2, "mean": {"r²SCAN": 0.34, "PBEsol": 0.36, "RPBE": 0.32}, "r²SCAN's_range": [0.15, 0.54], "r²SCAN's_standard_error": 0.2, "methods'_agreement_beyond_0.05_eV": {"on_each_member's_sign": {"agree": 2, "disagree": 0}, "on_each_pair's_order": {"agree": 1, "disagree": 0}}}, "activation_over_the_host's_own_atom_eV": {"count": 2, "mean": {"r²SCAN": -2.4, "PBEsol": -2.34, "RPBE": -2.18}, "r²SCAN's_range": [-2.46, -2.35], "r²SCAN's_standard_error": 0.05, "methods'_agreement_beyond_0.05_eV": {"on_each_member's_sign": {"agree": 2, "disagree": 0}, "on_each_pair's_order": {"agree": 1, "disagree": 0}}}}}, "hops": [{"hop": 1, "cell": 1, "between_sites_of": "Ta", "no_barrier": "From both sites the guest relaxed to within 1 Å of one place, so it makes no hop between them.", "doubts": ["At the start, the guest lies over 1 Å from its place in the hop of the host's own atom."], "substitution_energy_eV": {"r²SCAN": 4.14, "PBEsol": 3.69, "RPBE": 3.8}, "binding_to_the_vacancy_eV": {"r²SCAN": 1.45, "PBEsol": 1.48, "RPBE": 1.4}, "barrier_of_the_host's_own_atom_eV": {"r²SCAN": 1.83, "PBEsol": 1.65, "RPBE": 1.61}, "vacancy's_formation_energy_with_no_guest_eV": {"r²SCAN": 1.97, "PBEsol": 2.22, "RPBE": 1.62}, "in_r²SCAN": {"with_no_vacancy": {"distance_from_the_site_Å": 0.3, "neighbours": {"N": {"count": 1, "shortest_Å": 2.62, "mean_Å": 2.62}, "Si": {"count": 3, "shortest_Å": 2.78, "mean_Å": 2.84}, "Ta": {"count": 7, "shortest_Å": 2.81, "mean_Å": 3.14}}, "charge_e": -0.13, "volume_Å³": 23.0, "moment_μB": 0.0}, "at_the_start": {"neighbours": {"Si": {"count": 1, "shortest_Å": 2.91, "mean_Å": 2.91}, "Ta": {"count": 5, "shortest_Å": 2.91, "mean_Å": 3.1}}, "charge_e": -0.08, "volume_Å³": 25.2, "moment_μB": 0.0, "atoms_near": "N -2.30 1.54 -0.30; Si 2.47 -0.89 1.25; Ta 0.56 -2.77 0.68; Ta 2.17 -1.00 -1.66; Ta 2.53 1.57 0.26; Si -2.18 -1.42 1.60; Ta -0.81 2.83 -1.05; N 1.28 2.11 1.92; Si 0.04 -0.56 -3.32; N -2.93 -1.17 -1.31; Si -0.67 -0.49 3.37; Ta 1.10 1.77 -2.87"}}}, {"hop": 2, "cell": 1, "between_sites_of": "Ta", "doubts": ["Some of these results are doubtful; see the notes after them."], "barrier_eV": {"r²SCAN": 0.54, "PBEsol": 0.61, "RPBE": 0.54}, "end_over_start_eV": {"r²SCAN": 0.53, "PBEsol": 0.57, "RPBE": 0.53}, "substitution_energy_eV": {"r²SCAN": 3.5, "PBEsol": 3.2, "RPBE": 3.12}, "binding_to_the_vacancy_eV": {"r²SCAN": 0.72, "PBEsol": 0.65, "RPBE": 0.63}, "activation_over_the_host's_own_atom_eV": {"r²SCAN": -2.35, "PBEsol": -2.21, "RPBE": -2.04}, "barrier_of_the_host's_own_atom_eV": {"r²SCAN": 2.17, "PBEsol": 2.18, "RPBE": 1.96}, "vacancy's_formation_energy_with_no_guest_eV": {"r²SCAN": 1.05, "PBEsol": 1.35, "RPBE": 0.87}, "log10_of_the_hop's_rate_per_s": {"100 °C": {"r²SCAN": 5.6, "PBEsol": 4.6, "RPBE": 5.5, "spread": 1.0}, "400 °C": {"r²SCAN": 9.1, "PBEsol": 8.6, "RPBE": 9.1, "spread": 0.5}}, "in_r²SCAN": {"with_no_vacancy": {"distance_from_the_site_Å": 0.1, "neighbours": {"N": {"count": 2, "shortest_Å": 2.41, "mean_Å": 2.44}, "Si": {"count": 3, "shortest_Å": 2.89, "mean_Å": 2.93}, "Ta": {"count": 9, "shortest_Å": 3.14, "mean_Å": 3.33}}, "charge_e": 0.52, "volume_Å³": 21.0, "moment_μB": 0.0}, "at_the_start": {"neighbours": {"N": {"count": 2, "shortest_Å": 2.4, "mean_Å": 2.44}, "Si": {"count": 3, "shortest_Å": 2.83, "mean_Å": 2.86}, "Ta": {"count": 8, "shortest_Å": 3.21, "mean_Å": 3.41}}, "charge_e": 0.62, "volume_Å³": 22.4, "moment_μB": 0.0, "atoms_near": "N -0.59 1.91 -1.33; N 1.06 -1.37 1.77; Si -2.40 -0.85 1.24; Si -0.86 1.57 2.22; Si -1.30 -2.48 -0.79; N 1.91 -2.20 -1.11; Ta -0.03 0.83 -3.11; Ta 1.92 0.48 2.61; Si 3.21 0.97 0.33; Ta 0.50 -2.12 -2.64; Ta -1.43 3.11 0.21; Ta 1.28 2.91 -1.36; Ta 2.98 -1.56 0.82; Ta -0.50 -1.16 3.25; N 2.04 1.31 -2.52; Ta 2.83 -0.58 -2.08"}, "at_the_top": {"neighbours": {"N": {"count": 1, "shortest_Å": 2.52, "mean_Å": 2.52}, "Si": {"count": 3, "shortest_Å": 2.61, "mean_Å": 2.75}, "Ta": {"count": 3, "shortest_Å": 3.04, "mean_Å": 3.15}}, "charge_e": 0.35, "volume_Å³": 24.2, "moment_μB": 0.0, "atoms_near": "N 1.04 2.14 -0.82; Si -1.17 -0.77 2.20; Si 0.34 -2.61 -0.31; N 0.37 -0.90 -2.76; Si -2.26 1.95 0.24; Ta 1.50 0.84 -2.51; Ta -2.21 -2.20 0.23; Si 0.67 1.49 2.70; Ta 0.12 3.18 0.81; Si -2.67 -0.75 -1.95; N -0.55 1.75 -3.01"}, "moving_most_across_the_top": "the guest", "at_the_end": {"neighbours": {"N": {"count": 1, "shortest_Å": 2.57, "mean_Å": 2.57}, "Si": {"count": 3, "shortest_Å": 2.61, "mean_Å": 2.71}, "Ta": {"count": 3, "shortest_Å": 3.0, "mean_Å": 3.12}}, "charge_e": 0.35, "volume_Å³": 23.2, "moment_μB": 0.0}, "jump_Å": 2.01, "neighbours_left_behind": 8, "other_atoms_that_moved_over_1_Å": [], "band": [[0.0, 0.0], [0.2, 0.06], [0.4, 0.2], [0.7, 0.39], [1.0, 0.5], [1.3, 0.57], [0.6], [2.0, 0.59]], "moved_with_spin": false, "rise_in_the_cell's_pressure_from_start_to_top_GPa": 0.35, "estimated_change_at_a_relaxed_volume_eV": {"barrier": -0.02}}, "notes_on_the_results": {"doubts": ["The end lies under 0.05 eV below the top, on the band or in the single points, so the guest may fall straight back."]}}, {"hop": 3, "cell": 2, "between_sites_of": "Ta", "barrier_eV": {"r²SCAN": 0.15, "PBEsol": 0.1, "RPBE": 0.11}, "end_over_start_eV": {"r²SCAN": -0.63, "PBEsol": -0.44, "RPBE": -0.74}, "substitution_energy_eV": {"r²SCAN": 4.54, "PBEsol": 4.27, "RPBE": 4.2}, "binding_to_the_vacancy_eV": {"r²SCAN": 1.21, "PBEsol": 1.1, "RPBE": 1.12}, "activation_over_the_host's_own_atom_eV": {"r²SCAN": -2.46, "PBEsol": -2.47, "RPBE": -2.31}, "barrier_of_the_host's_own_atom_eV": {"r²SCAN": 1.39, "PBEsol": 1.46, "RPBE": 1.3}, "vacancy's_formation_energy_with_no_guest_eV": {"r²SCAN": 1.2, "PBEsol": 1.54, "RPBE": 0.99}, "log10_of_the_hop's_rate_per_s": {"100 °C": {"r²SCAN": 10.9, "PBEsol": 11.6, "RPBE": 11.5, "spread": 0.7}, "400 °C": {"r²SCAN": 12.0, "PBEsol": 12.4, "RPBE": 12.4, "spread": 0.4}}, "in_r²SCAN": {"with_no_vacancy": {"distance_from_the_site_Å": 0.3, "neighbours": {"N": {"count": 2, "shortest_Å": 2.27, "mean_Å": 2.4}, "Si": {"count": 3, "shortest_Å": 2.65, "mean_Å": 2.8}, "Ta": {"count": 7, "shortest_Å": 2.77, "mean_Å": 3.16}}, "charge_e": 0.48, "volume_Å³": 19.2, "moment_μB": 0.0}, "at_the_start": {"neighbours": {"N": {"count": 2, "shortest_Å": 2.26, "mean_Å": 2.32}, "Si": {"count": 3, "shortest_Å": 2.6, "mean_Å": 2.76}, "Ta": {"count": 5, "shortest_Å": 2.96, "mean_Å": 3.39}}, "charge_e": 0.68, "volume_Å³": 21.8, "moment_μB": 0.0, "atoms_near": "N 0.94 -1.84 -0.92; N -0.98 1.93 1.02; Si 0.95 -0.33 2.39; Si -1.68 -0.23 -2.24; Si -0.01 1.60 -2.40; Ta -2.75 0.97 0.55; N 2.79 0.45 -0.95; Ta 2.81 1.25 0.97; Ta -0.41 -2.68 -2.28; N 1.97 2.97 0.14; Ta 2.74 -1.42 -1.83"}, "at_the_top": {"neighbours": {"N": {"count": 2, "shortest_Å": 2.23, "mean_Å": 2.4}, "Si": {"count": 2, "shortest_Å": 2.53, "mean_Å": 2.69}, "Ta": {"count": 4, "shortest_Å": 2.89, "mean_Å": 3.32}}, "charge_e": 0.68, "volume_Å³": 22.0, "moment_μB": 0.0, "atoms_near": "N 1.32 -1.32 -1.24; Si 1.39 0.32 2.09; N -0.60 2.39 0.71; Si -1.29 0.28 -2.52; Ta -2.41 1.56 0.28; Si 0.57 -2.20 2.12; N -1.58 -2.64 -1.23; Si 0.30 2.09 -2.58; N -3.29 -0.53 0.24; Ta -0.04 -2.16 -2.60; Ta -0.85 1.52 2.99; N 3.12 0.96 -1.19; Ta 2.10 -2.86 -0.12"}, "moving_most_across_the_top": "the guest", "at_the_end": {"neighbours": {"Si": {"count": 1, "shortest_Å": 2.66, "mean_Å": 2.66}, "Ta": {"count": 6, "shortest_Å": 3.03, "mean_Å": 3.24}}, "charge_e": 0.19, "volume_Å³": 24.8, "moment_μB": 0.0}, "jump_Å": 1.96, "neighbours_left_behind": 7, "other_atoms_that_moved_over_1_Å": ["Si 1.1"], "band": [[0.0, 0.0], [0.7, 0.18], [1.3, -0.1], [1.8, -0.47], [1.9, -0.58], [1.9, -0.67], [2.0, -0.77]], "moved_with_spin": false, "rise_in_the_cell's_pressure_from_start_to_top_GPa": -0.16, "estimated_change_at_a_relaxed_volume_eV": {"barrier": 0.01}}, "notes_on_the_results": {"doubts": ["At the end, a host atom lies over 1 Å from its place in the hop of the host's own atom."]}}, {"hop": 4, "cell": 3, "between_sites_of": "Ta", "no_barrier": "From both sites the guest relaxed to within 1 Å of one place, so it makes no hop between them.", "no_binding": "Beside the vacancy the guest led to an arrangement that is lower for the host's own atom too, and that gain would count as binding.", "doubts": ["Some of these results are doubtful; see the notes after them."], "substitution_energy_eV": {"r²SCAN": 3.24, "PBEsol": 2.97, "RPBE": 2.95}, "barrier_of_the_host's_own_atom_eV": {"r²SCAN": 1.68, "PBEsol": 1.61, "RPBE": 1.57}, "in_r²SCAN": {"with_no_vacancy": {"distance_from_the_site_Å": 0.1, "neighbours": {"N": {"count": 2, "shortest_Å": 2.46, "mean_Å": 2.5}, "Si": {"count": 2, "shortest_Å": 2.73, "mean_Å": 2.85}, "Ta": {"count": 7, "shortest_Å": 2.73, "mean_Å": 3.17}}, "charge_e": 0.27, "volume_Å³": 20.6, "moment_μB": 0.0}, "at_the_start": {"neighbours": {"Si": {"count": 2, "shortest_Å": 2.75, "mean_Å": 2.8}, "Ta": {"count": 5, "shortest_Å": 2.91, "mean_Å": 3.1}}, "charge_e": -0.1, "volume_Å³": 25.5, "moment_μB": 0.0, "atoms_near": "Si 2.15 -0.26 1.70; Si -2.17 -1.72 -0.71; Ta -1.59 0.36 2.41; N 1.24 0.32 -2.68; N 2.10 2.15 -0.25; Ta 1.27 2.16 1.78; Si -0.49 -3.07 0.16; Ta 0.06 -2.03 2.41; Ta -0.14 1.70 -2.67; Ta 2.03 -2.49 0.03; N -0.61 2.98 -1.14; Si -1.47 -0.66 -2.85"}}, "notes_on_the_results": {"doubts": ["At the start, a host atom lies over 1 Å from its place in the hop of the host's own atom."]}}], "run_times": ["r²SCAN relaxations and elastic bands in our DFT code, for a hop into a vacancy, 4 runs (109 atoms): 32 to 40 s each on one H200.", "searches for lower electronic states, and single points in r²SCAN, PBEsol and RPBE, in our DFT code, 7 runs (109 to 110 atoms): 40 to 133 s each on one H200.", "a search for paths on the learned potential PET-MAD-S 1.6, 4 runs (109 atoms): 139 to 387 s each on 4 vCPUs (AMD EPYC, Intel Xeon).", "r²SCAN relaxations and elastic bands in our DFT code, for a hop into a vacancy, 4 runs (109 atoms): 20 to 49 s each on one H100.", "searches for lower electronic states, and single points in r²SCAN, PBEsol and RPBE, in our DFT code, 8 runs (109 to 110 atoms): 40 to 119 s each on one H100.", "r²SCAN relaxations in our DFT code, of a guest on the host's site, 4 runs (110 atoms): 223 to 801 s each on 8 vCPUs (AMD EPYC, Intel Xeon).", "r²SCAN relaxation of an element's crystal in our DFT code, 2 runs (1 to 2 atoms): 11 to 18 s each on 8 vCPUs (AMD EPYC).", "PBEsol relaxation of an element's crystal in our DFT code, 2 runs (1 to 2 atoms): 8 to 12 s each on 8 vCPUs (AMD EPYC).", "RPBE relaxation of an element's crystal in our DFT code, 2 runs (1 to 2 atoms): 9 to 13 s each on 8 vCPUs (AMD EPYC)."]}